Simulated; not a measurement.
{"property": "binding energies and charge levels of a defect pair", "host": "silicon", "formula": "Si", "space_group": "Fd-3m", "defect": "Ga on a site of Si next to Se on a site of Si", "symbol": "Ga_Si–Se_Si", "method": "The defects' values and the gaps are calculated by DFT, and not measured. The main ones are the hybrid HSE06's, with r²SCAN's beside them where those were obtained. The program is the DFT code, a plane-wave PAW code, at 420 eV, with one mean-value k-point in each supercell. In every functional the cell is held at r²SCAN's lattice, and the host's sites and the distances between them are r²SCAN's. At each charge r²SCAN relaxed many starts in the small cell (sites, bonds made or broken, spins and random moves), and the best of those in the main cell. HSE06 then relaxed the best few at the charges that might be stable, with further starts where a carrier might settle on one atom. In the main cell the lowest states' energies add r²SCAN's change from that k-point to a 2×2×2 mesh. Charged cells have Kumagai and Oba's correction (Phys. Rev. B 89, 195205), by our own code, with the static permittivity. Band edges are the perfect crystal's in the same functional, a hybrid's from a coarse mesh plus r²SCAN's change to a fine one, and they aren't shifted to the measured gap. As a check of the size, r²SCAN's lowest structures were relaxed again in the large cell. There is no spin–orbit coupling, dispersion term or vibrational energy. Each run's spin is collinear and fixed. Open shells with no net spin were tried only on dangling bonds in a covalent crystal, or where some moments had turned over by themselves. Holes on separate anions were mostly tried only with parallel spins, so their net spin is undecided.", "known_error": "Against 60 measured levels of pairs, most of them in Si and none a deep one in an oxide, this method's HSE06 missed by 0.09 eV on average and by at most 0.42, so close levels or spins may be in the wrong order, and 14 of the 60 came out metastable or at or beyond a band's edge. Against 18 measured binding energies HSE06 missed by 0.21 eV on average and by at most 0.74, nearly always binding too strongly. Other functionals' values weren't checked against measurements. Levels in wide-gap oxides and nitrides are probably less sure, since they move with the share of exact exchange. The large cell moved about 95% of r²SCAN's levels and bindings by 0.09 eV or less, though it tends to move a layered host's further. Searching 61 defects again, with three times the random moves, found a lower state in HSE06 for 5 of them, by 0.2 to 0.5 eV, and at 7 of 183 stable charges.", "definitions": "The two parts are nearest neighbours of their kinds of site, and an interstitial lies beside its partner or on an atom beside it. A binding energy is the separate parts' energy less the pair's, so it's positive where they attract. At a fixed charge the parts share it in the cheapest way that their counted states allow, which may leave a hole (h⁺) or an electron (e⁻) to the crystal. At a given Fermi level each has its own stable charge, and electrons come and go at that level. A neutral defect is the lowest of its neutral state and its charged ones with their carriers given to the crystal, at the band's edge or self-trapped. Each charge has the lowest sites, shape and spin that were found for it, so a level may join states on unlike sites. Levels are thermodynamic. Stable charges, structures and unlabelled values are HSE06's. A level at or just beyond an edge is of a localised state, and may lie inside the real gap, above all where HSE06's is too narrow. Another functional's values are for the same charges, from its own valence band, and may lie outside its own gap. They're left out where no such state was obtained in it, or its lowest isn't counted. A state isn't counted if a carrier has over 30% of its weight spread on the far half of the atoms, so shallow, hydrogen-like levels are missing, and such a donor or acceptor shows as charged across the gap. Nor is one in which the host breaks down at an extreme charge, by joining its anions with more holes than the parts bring or by further atoms leaving their sites, though most that have a milder charge's shape do count, as do most pairs with v_O at +2. Such states weren't searched in full. A state's energy is its cell's less the perfect cell's, with its electrons exchanged at the valence band's top and no reservoir for its atoms. Its nearest atoms are in Å from its middle. An atom's moment is the spin in its share of the cell, which can be a neighbour's dangling bond's. A small v is a vacancy.", "notes_with_values_in_HSE06_unless_they_name_another_method": [], "band_gap_eV": {"HSE06": 1.14, "r2SCAN": 0.77}, "binding_energies": {"at_fixed_charge": [{"reaction": "Ga_Si(-1) + Se_Si(+2) → Ga_Si–Se_Si(+1)", "binding_eV": {"HSE06": 1.43, "r2SCAN": 1.38, "r2SCAN_in_the_large_cell": 1.38}}, {"reaction": "Ga_Si(-1) + Se_Si(+1) → Ga_Si–Se_Si(0)", "binding_eV": {"HSE06": 1.01, "r2SCAN": 0.97, "r2SCAN_in_the_large_cell": 0.99}}], "by_fermi_level_in_HSE06": [{"fermi_level": "the valence band's top", "reaction": "Ga_Si(-1) + Se_Si(+2) → Ga_Si–Se_Si(+1)", "binding_eV": {"HSE06": 1.43}}, {"fermi_level": "mid-gap", "reaction": "Ga_Si(-1) + Se_Si(+1) → Ga_Si–Se_Si(+1) + e⁻", "binding_eV": {"HSE06": 1.4}}, {"fermi_level": "the conduction band's bottom", "reaction": "Ga_Si(-1) + Se_Si(0) → Ga_Si–Se_Si(0) + e⁻", "binding_eV": {"HSE06": 0.77}}], "between_neutral_defects_in_HSE06": {"binding_eV": {"HSE06": 1.91}, "with_their_carriers_in_the_crystal": ["Ga_Si(-1)"]}, "further_apart_in_r2SCAN": {"charge": 1, "about": "Some pairings beyond nearest neighbours, on the nearest pair's kinds of site, each relaxed once at its spin, with no search. A negative energy means that it's bound more strongly.", "pairings": [{"sites_apart_Å": 3.85, "energy_above_the_nearest_pair_eV": {"r2SCAN": 0.74}}, {"sites_apart_Å": 4.52, "energy_above_the_nearest_pair_eV": {"r2SCAN": 0.85}}, {"sites_apart_Å": 5.45, "energy_above_the_nearest_pair_eV": {"r2SCAN": 0.92}}]}}, "stable_charges_in_HSE06": [1, 0], "charge_transition_levels": [{"transition": "(+1/0)", "above_valence_band_eV": {"HSE06": 0.96, "r2SCAN": 0.62, "r2SCAN_in_the_large_cell": 0.61}, "below_conduction_band_in_HSE06_eV": 0.19}], "levels_at_or_just_beyond_an_edge_in_HSE06": [{"transition": "(0/-1)", "above_valence_band_eV": {"HSE06": 1.24, "r2SCAN": 0.9, "r2SCAN_in_the_large_cell": 0.85}, "below_conduction_band_in_HSE06_eV": -0.1}], "parts_alone": {"Ga_Si": {"stable_charges_in_HSE06": [-1], "charge_transition_levels": []}, "Se_Si": {"stable_charges_in_HSE06": [2, 1, 0], "charge_transition_levels": [{"transition": "(+2/+1)", "above_valence_band_eV": {"HSE06": 0.54, "r2SCAN": 0.22, "r2SCAN_in_the_large_cell": 0.22}, "below_conduction_band_in_HSE06_eV": 0.61}, {"transition": "(+1/0)", "above_valence_band_eV": {"HSE06": 0.9, "r2SCAN": 0.58, "r2SCAN_in_the_large_cell": 0.57}, "below_conduction_band_in_HSE06_eV": 0.24}]}}, "states": [{"method": "HSE06, with r²SCAN's change to the finer mesh in its energy", "charge": 1, "stable_for_fermi_levels_eV": [0.0, 0.96], "net_spin_μB": 0, "structure": "One Ga lies on a 4-fold site of Si, with 3 Si at 2.37 Å and 1 Se at 2.66 Å. One Se lies on a 4-fold site of Si, with 3 Si at 2.46 Å and 1 Ga at 2.66 Å. Those two atoms are 2.66 Å apart.", "energy_eV": {"HSE06": -7981.421}, "of_which_Kumagai_Oba_correction_eV": 0.139, "nearest_atoms": ["Ga -0.77 0.77 0.77", "Se 0.77 -0.77 -0.77", "Si -2.04 2.03 -0.79", "Si 0.79 2.03 2.04", "Si -2.04 -0.79 2.04", "Si 2.16 -2.17 0.69", "Si -0.69 -2.17 -2.16", "Si 2.17 0.69 -2.17"]}, {"method": "HSE06, with r²SCAN's change to the finer mesh in its energy", "charge": 0, "stable_for_fermi_levels_eV": [0.96, 1.14], "net_spin_μB": 1, "structure": "One Ga lies on a 4-fold site of Si, with 3 Si at 2.38 Å and 1 Se at 2.62 Å. One Se lies on a 4-fold site of Si, with 3 Si at 2.48 to 2.49 Å and 1 Ga at 2.62 Å. Those two atoms are 2.62 Å apart. Its largest moments, in μB, are 0.12 on Si, 0.12 on Si and 0.12 on Si.", "energy_eV": {"HSE06": -7980.465}, "of_which_Kumagai_Oba_correction_eV": 0, "nearest_atoms": ["Ga -0.76 -0.76 0.76", "Se 0.76 0.76 -0.76", "Si 0.75 -2.05 2.05", "Si -2.05 0.75 2.05", "Si -2.05 -2.05 -0.75", "Si 2.15 2.14 0.76", "Si 2.15 -0.77 -2.15", "Si -0.77 2.15 -2.15"]}, {"method": "HSE06, with r²SCAN's change to the finer mesh in its energy", "charge": -1, "stable_for_fermi_levels_eV": null, "net_spin_μB": 0, "structure": "One Ga lies on a 4-fold site of Si, with 3 Si at 2.38 Å and 1 Se at 2.62 Å. One Se lies on a 4-fold site of Si, with 3 Si at 2.50 to 2.51 Å and 1 Ga at 2.62 Å. Those two atoms are 2.62 Å apart.", "energy_eV": {"HSE06": -7979.223}, "of_which_Kumagai_Oba_correction_eV": 0.043}], "search": {"charges_tried": [-3, -2, -1, 0, 1, 2, 3], "r2SCAN_relaxations_in_the_small_cell": 264, "r2SCAN_relaxations_in_the_main_cell": 7, "HSE06_relaxations": 3}, "host_crystal": {"lattice": "relaxed in r²SCAN", "primitive_cell_Å": ["0.0000 2.7221 -2.7221", "-2.7221 -2.7221 0.0000", "0.0000 2.7221 2.7221"], "atoms_Å": ["Si -2.0415 0.6805 -2.0416", "Si -0.6805 2.0416 2.0416"], "static_permittivity_in_r2SCAN_xx_yy_zz": [11.7, 11.7, 11.7], "supercells": {"small": {"atoms": 64, "nearest_image_Å": 10.9}, "main": {"atoms": 216, "nearest_image_Å": 16.3, "matrix": [[-3, -6, -3], [-3, 0, 3], [-3, 0, -3]], "k_point": [0.23, -0.23, -0.25]}, "large": {"atoms": 512, "nearest_image_Å": 21.8}}}, "run_times": ["search of many r²SCAN relaxations, four at a time, in the small cell, 11 runs (64 atoms): 311 to 935 s each on 16 vCPUs (AMD EPYC).", "r²SCAN relaxation, in the main cell, 11 runs: 70 to 284 s each on 8 vCPUs (AMD EPYC).", "HSE06 band edges, in the primitive cell (2 atoms): 7 s on 32 vCPUs (AMD EPYC).", "r²SCAN band edges, in the primitive cell, 2 runs (2 atoms): 6 to 14 s each on 32 vCPUs (AMD EPYC).", "HSE06 relaxation, in the main cell, 4 runs: 7 to 16 s each on one H100.", "r²SCAN single point, in the main cell on 2×2×2 k-points, 10 runs: 87 to 308 s each on 16 vCPUs (AMD EPYC, Intel Xeon).", "r²SCAN single point, in the main cell, 3 runs: 65 to 159 s each on 8 vCPUs (AMD EPYC).", "r²SCAN relaxation, in the large cell: 113 s on 32 vCPUs (AMD EPYC).", "r²SCAN relaxation, in the large cell, 3 runs: 10 to 17 s each on one H100."]}